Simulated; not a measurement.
{"formula": "SrLa2Mn2O7", "space_group": "I4/mmm", "property": "magnetic moments under pressure", "method": {"name": "r²SCAN+U (U = 1.7 eV on Mn), from cells of slightly less and more volume with the shape and atoms relaxed, at 0 K", "program": "dft", "known_error": "In our tests of r²SCAN on three strongly magnetic metals, the net moment's fall with pressure was within 12% of the measured one in two of them, but three times too small in YFe₂, and in 29 crystals whose d ln m/d ln V was 1 or more, another meta-GGA found no magnetic order in half, and typically differed by a factor of two in the rest."}, "notes": ["The remaining notes are on the crystal's structure and ground state.", "r²SCAN+U can choose the wrong magnetic order, or give one to a crystal that really has none."], "caution": "The crystal's structure or ground state is in some doubt; see the notes after the results.", "values": {"log_moment_slope_with_log_volume": 0.26, "hydrostatic_bulk_modulus_GPa": 157}, "structure": {"cell": {"a": 3.895, "c": 20.612}, "sites": [["Sr", "2a", 0, 0, 0], ["La", "4e", 0, 0, 0.1808], ["Mn", "4e", 0, 0, 0.4044], ["O", "2b", 0, 0, 0.5], ["O", "4e", 0, 0, 0.2954], ["O", "8g", 0, 0.5, 0.1023]], "relaxed_in": "r²SCAN+U (U = 1.7 eV on Mn)", "starting_structure": "a guess, made by putting other elements into another crystal's structure, and relaxing or resizing it with learned potentials"}, "ground_state": {"method": "r²SCAN+U", "program": "dft", "energy_above_hull_meV_per_atom": 5, "magnetic_order": "ferromagnetic", "kind_of_order_is_decided_in_this_method": false}, "notes_on_the_results": {"notes": ["With 2% less and more volume (steps of 0.02 in ln V), and the shape and atoms relaxed, in the same magnetic order, the pressure changes by +3.29 and −3.00 GPa, which is a bulk modulus of 157 GPa. Each 1% of volume changes a by 0.33% and c by 0.34%.", "The integral of the spin density's size, which is 0.71 μB per atom, changes by −0.49% when squeezed and by +0.54% when stretched, so d ln m/d ln V is 0.26. The net moment doesn't change.", "The remaining notes are on the crystal's structure and ground state.", "The magnetic order is undecided, since the lowest states are too close to rank with confidence.", "The Mn ions lie on a symmetry axis and, by a rough count from the net moment, may have their d level partly filled, and no run started from a Jahn–Teller distortion that alternates from ion to ion. So r²SCAN+U could have missed a gap that needs such a distortion, or an order of the orbitals or charges.", "The crystal comes out as a metal with its U, which suits insulators: a U favours moments, and an order of charges or orbitals that would open a gap can be missed."]}, "run_times": {"this_property": ["r²SCAN+U relaxation in a fixed cell, 7 runs (12 atoms, 675 k-points, spin-polarised): from 19 s (3 steps) to 38 s (5 steps) on 16 vCPUs (AMD EPYC), summing to 3.1 min."]}}